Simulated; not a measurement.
{"formula": "K3La2CeTe6", "space_group": "C2/m", "property": "magnetic ordering temperature, exchange couplings and magnons", "method": {"name": "r²SCAN+rVV10 fit to collinear orders' energies, with a classical Monte Carlo", "program": "The DFT code and UppASD 6.0.2", "known_error": "Our tests had too few crystals with such spins to give its error."}, "notes": ["These values belong to the calculated collinear order, which may well not be the real one, and another order would have others.", "The couplings are from the energies of collinear orders, with the relaxed crystal held. 10 runs were made, in cells of up to 24 atoms. The k-meshes have 12 to 18 points.", "The Curie–Weiss temperature is much rougher than an ordering temperature, and can have the wrong sign where couplings compete.", "With the same couplings, quantum spins S would have mean-field and Curie–Weiss temperatures (S + 1)/S times as large as these classical ones.", "The remaining notes are on the crystal's structure and ground state.", "r²SCAN leaves the 4f electron of trivalent Ce at the Fermi level, which can make an insulator a metal. A partly filled 4f shell has several states in r²SCAN, and a calculation can end in one that is up to 0.1 eV per atom above the lowest.", "r²SCAN+rVV10 can choose the wrong magnetic order, or give one to a crystal that really has none."], "caution": "Some of these results are doubtful; see the notes after them.", "structure": {"cell": {"a": 8.092, "b": 14.016, "c": 8.512, "beta": 108.48}, "sites": [["K", "2a", 0, 0, 0], ["K", "4g", 0, 0.3328, 0], ["La", "4h", 0, 0.1666, 0.5], ["Ce", "2d", 0, 0.5, 0.5], ["Te", "4i", 0.2423, 0, 0.72], ["Te", "8j", 0.2388, 0.3345, 0.7199]], "relaxed_in": "r²SCAN+rVV10", "starting_structure": "a calculated one from the Alexandria database"}, "values": {"curie_temperature_K": null}, "ground_state": {"method": "r²SCAN+rVV10", "program": "dft", "energy_above_hull_meV_per_atom": 0, "magnetic_order": "ferromagnetic", "kind_of_order_is_decided_in_this_method": false}, "notes_on_the_results": {"notes": ["Those differ slightly, which adds to the error of any difference between the runs, and can by itself fail a check.", "The fit is too poor for any of the figures below to be given as a value. Such a misfit comes from couplings of more than two spins, from orbitals that are filled differently in different orders, or from longer couplings than could be fitted.", "They are fitted to E = −Σ J e·e over pairs of unit vectors, so a positive J favours parallel spins. There are 3 couplings, out to 8.5 Å, which take in those of longer bonds. Of the couplings, 1 is too small to tell from none, and taken as none. The fit misses the energies by 0.01 meV per spin, where those energies span 0.06 meV per spin. The spins are Ce 1.0 μB, by the orders' net moments. Spin–orbit coupling is left out, and the functional describes the f moments of Ce badly, so what follows may be far from the truth.", "The chief couplings in meV, each with the first atom's number of such neighbours: Ce–Ce +0.01 (6 at 8.09 Å).", "All of one atom's couplings add up to: Ce +0.07 meV.", "In the model this order is stable against every small turn, so no spiral, canting or other order lies lower.", "In a classical Monte Carlo (UppASD) it orders at 0.14 K, against 0.29 K in mean field. In one direction its order has next to no stiffness, since its layers or chains are hardly coupled or since couplings cancel, and a lone layer or chain of such spins never quite orders. So the Monte Carlo's figure is only an estimate: the temperature at which the order spreads across the finite sample that was simulated, or across one of its layers. Whether and where the real crystal orders would depend on its anisotropy and on quantum fluctuations, which are left out. The Curie–Weiss temperature is +0.29 K for these classical spins.", "Magnons, by UppASD's linear spin-wave theory without anisotropy: their band is 0.22 meV wide, and the long waves depend too much on distant couplings to be settled.", "The remaining notes are on the crystal's structure and ground state.", "The magnetic order is undecided, since the lowest states are too close to rank with confidence. The spins lie 8.1 Å or more apart and hardly couple, so they would be paramagnetic at all but the lowest temperatures.", "Beside the open 4f shell of trivalent Ce, the gap in r²SCAN+rVV10 usually opens at the 4f levels, and one of this size was typically a third of HSE06's in our tests."]}, "run_times": {"this_property": ["r²SCAN+rVV10 single point, 4 runs (24 atoms, spin-polarised): from 24 s (12 k-points) to 45 s (18 k-points) on 16 vCPUs (Intel Xeon), summing to 2.5 min.", "r²SCAN+rVV10 single point, 6 runs (24 atoms, 12 k-points, spin-polarised): 53 to 83 s each on 16 vCPUs (Intel Xeon), summing to 6.5 min.", "UppASD, classical Heisenberg Monte Carlo temperature scan with the model's ground state and spin waves (1 spin and 3 couplings per cell, supercells of some thousands of spins): 15 s on 16 vCPUs (Intel Xeon).", "Together these used 2.4 vCPU-hours."]}}